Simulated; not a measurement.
{"material": "amorphous SiO₂/largely crystalline HfO₂ with an oxide layer of 75% Ba and 25% Ga", "family": "dipole layers between amorphous silica and largely crystalline hafnia", "design": {"dopant": "Ba", "codopant": "Ga", "share": 25}, "added_cations_1e14_per_cm2": {"Ba": 5.44, "Ga": 1.81}, "method": "Learned potentials made this structure. NEP89 quenched the two films, and PET-MAD relaxed them, and then, with every mass set to 25 u, melted the middle of the stack at 5000 K, held it at 3200 K for 4.5 ps, cooled it to 1400 K in 9 ps and then to 100 K, and relaxed it. r²SCAN at 500 eV (PAW, Γ point, dipole correction) then relaxed it for up to 12 steps, towards 0.12 eV/Å. Atoms tagged 0 stayed where the potentials put them, and those tagged 2 moved as one body. The undoped stacks' and crystalline oxides' values were calculated beforehand in the DFT code, with the same PAW files. A threshold shift is the vacuum step of a blank, which is the same stack with a layer of HfO₂, less this stack's.", "check_against_measurements": "This method missed its check: for six elements, differences between mean shifts were 0.32 V off, where 0.25 was allowed and predicting no change gives 0.44. That supports a large change's direction, and not its size. The other quantities are unchecked. No measured shift was compared for Ba. No measured shift was compared for Ga.", "limits": "There is no silicon channel, gate metal or fixed charge, and the layer was put at the interface by hand. The potentials have no explicit long-range electrostatics. PET-MAD's energies favour large dipoles more than r²SCAN's do, so it probably exaggerates differences between layers. The slab's free faces can set its gap. The melt's height is fixed by an assumed volume for each oxide, which the added thickness mostly repeats.", "note": "This is one small glass. Its step scatters from glass to glass by 0.6 to 1.2 V, depending on the layer, so only the mean of many is a prediction. A state's shares are as the DFT code divides it among the atoms, and another division would give other shares.", "zero_of_the_shifts": "The blank only adds HfO₂ to HfO₂, which should shift nothing, yet its vacuum step lies 0.26 ± 0.05 V from that of the stack with no layer, for an unknown cause. So the zero of these shifts is unsure by about that much, and those from the blank were mostly more negative than the measured ones.", "threshold_shift_of_all_cells_V": {"mean": -0.986, "standard_error": 0.088, "cells": 128, "mean_from_the_stack_with_no_layer": -0.721}, "r2SCAN": {"vacuum_step_hafnia_less_silica_eV": 0.998, "slab_gap_eV": 3.289, "highest_filled_state_shares": {"O": 0.95, "Si": 0.0, "Hf": 0.05, "Ba": 0.0, "Ga": 0.0}, "lowest_empty_state_shares": {"O": 0.69, "Si": 0.23, "Hf": 0.0, "Ba": 0.08, "Ga": 0.0}, "threshold_shift_V": -2.904, "largest_force_left_eV_per_angstrom": 0.096, "dopants": {"Ba": {"effective_coordination_number": 5.12, "oxygen_bond_angstrom": 2.689, "share_of_its_oxygens_on_Si": 0.64, "share_of_its_oxygens_on_Hf": 0.52}, "Ga": {"effective_coordination_number": 3.91, "oxygen_bond_angstrom": 1.839, "share_of_its_oxygens_on_Si": 0.75, "share_of_its_oxygens_on_Hf": 0.38}}, "Si_O_Si_bridges": 40, "oxygens_on_one_Si": 16, "O_O_bonds": 0}, "structure_from_the_learned_potentials": {"cell_angstrom": [10.5, 10.5, 29.0], "elements": "O O O O O Si O Si O O O O Si O Si O Si O Si O O O O Si O Si Si Si O Si O O O Si O Si Si O Si Si O O Si O O Si O Si O O O O O O O Si Si O O O O Si O O O O O O Si O O Si O Hf O O O O Hf Hf O O Hf O O Hf O O Hf O Hf O O O O O Hf O Hf O O O O O O O Hf O O O Hf Hf Hf O O Hf O Hf Hf O O O Hf Hf Hf O O O O O O Hf Hf Hf O O Hf O O O O O O Hf O O O O Ba Ba Ba O O Ga Ba O Ba O Ba O Ga", "tags": "00010111010101100110000000010110111000000010110111001100010111111011110112222121121122112121222212112222122121122112121222111122211211121111121211111111111111111", "positions_angstrom": [[1.98, 3.914, 7.782], [7.871, 2.614, 7.9], [5.545, 5.747, 6.404], [4.477, 7.285, 9.505], [4.013, 0.08, 5.824], [0.253, 10.344, 15.807], [3.156, 4.759, 10.185], [1.67, 5.196, 13.981], [9.98, 6.447, 5.022], [7.431, 3.422, 12.108], [4.756, 4.007, 8.172], [4.351, 0.101, 11.734], [0.583, 4.335, 8.512], [6.221, 9.086, 10.352], [3.369, 7.828, 10.629], [0.914, 9.46, 8.762], [7.845, 2.907, 6.285], [1.398, 3.681, 14.541], [2.184, 10.384, 9.363], [8.814, 4.104, 5.764], [8.344, 1.584, 5.45], [6.611, 7.559, 8.081], [1.002, 4.284, 5.368], [5.262, 9.753, 6.44], [1.362, 9.98, 6.248], [8.335, 0.04, 5.972], [10.143, 5.045, 5.863], [7.912, 1.832, 11.994], [5.351, 8.254, 5.816], [7.252, 5.825, 16.395], [8.534, 1.431, 13.386], [2.798, 0.661, 8.076], [3.13, 5.737, 14.401], [5.861, 9.988, 11.755], [0.698, 0.706, 14.497], [9.176, 7.733, 5.661], [5.084, 4.227, 6.602], [10.095, 8.07, 6.957], [2.203, 3.553, 6.194], [0.196, 9.522, 7.313], [6.27, 3.27, 6.034], [4.989, 9.603, 8.027], [3.41, 1.397, 11.473], [9.394, 0.018, 7.227], [8.734, 1.871, 10.512], [4.449, 3.88, 9.783], [2.123, 1.965, 5.889], [1.888, 5.472, 10.842], [6.717, 0.846, 11.57], [5.695, 4.574, 10.551], [6.756, 10.362, 6.311], [8.835, 9.25, 5.043], [1.928, 7.053, 10.495], [3.888, 7.746, 12.097], [10.26, 2.956, 8.684], [2.582, 0.539, 6.476], [6.294, 7.138, 6.534], [3.121, 9.252, 9.934], [7.734, 7.048, 5.853], [7.166, 4.714, 15.266], [8.247, 4.342, 9.742], [7.243, 4.614, 11.032], [7.601, 6.085, 11.521], [0.302, 5.997, 14.382], [2.06, 0.936, 10.588], [10.331, 5.324, 7.465], [4.2, 2.415, 10.425], [0.578, 5.077, 9.927], [8.75, 2.852, 9.243], [3.014, 2.027, 12.888], [3.7, 4.014, 5.786], [5.525, 8.432, 9.041], [2.18, 10.3, 19.9], [1.917, 7.47, 22.45], [5.414, 0.787, 23.978], [0.166, 1.1, 22.151], [5.414, 3.594, 23.916], [3.642, 5.305, 18.203], [8.918, 2.22, 22.445], [5.53, 1.206, 18.774], [5.481, 10.268, 20.202], [1.914, 0.787, 23.973], [3.595, 3.893, 19.814], [8.908, 10.266, 20.01], [5.418, 8.847, 23.924], [5.418, 7.471, 22.454], [3.752, 7.801, 18.285], [8.881, 2.47, 20.288], [3.668, 10.136, 23.549], [1.969, 7.794, 20.28], [0.168, 10.138, 23.547], [3.936, 2.537, 18.324], [3.666, 1.101, 22.158], [8.917, 6.034, 23.975], [5.412, 6.033, 23.978], [7.171, 8.879, 21.973], [2.258, 1.098, 18.108], [0.166, 6.353, 22.156], [8.926, 1.258, 18.501], [5.397, 7.7, 20.31], [1.915, 6.034, 23.971], [3.666, 6.354, 22.155], [1.913, 3.594, 23.91], [7.166, 6.355, 22.162], [5.48, 2.479, 20.366], [3.66, 3.624, 21.96], [0.164, 4.883, 23.54], [7.128, 0.013, 18.173], [0.166, 8.874, 21.97], [10.033, 2.934, 18.001], [0.121, 3.85, 19.689], [3.663, 4.884, 23.542], [5.415, 2.219, 22.449], [7.083, 2.535, 18.27], [0.146, 5.457, 18.34], [7.168, 10.137, 23.554], [3.992, 10.465, 18.098], [1.915, 2.219, 22.442], [7.228, 9.154, 19.872], [1.92, 8.845, 23.919], [8.915, 3.595, 23.914], [0.162, 3.625, 21.957], [1.875, 6.551, 18.616], [5.41, 6.555, 18.602], [0.299, 9.388, 19.888], [0.033, 8.006, 18.474], [7.165, 3.628, 21.963], [7.167, 1.105, 22.164], [8.918, 8.846, 23.927], [1.904, 5.025, 20.041], [8.836, 5.033, 20.033], [7.165, 4.884, 23.546], [7.188, 3.844, 19.816], [3.765, 9.128, 19.839], [8.847, 7.746, 20.398], [8.921, 0.788, 23.975], [8.977, 6.615, 18.736], [1.888, 2.531, 19.953], [5.476, 4.998, 19.928], [1.618, 6.957, 16.625], [0.306, 0.573, 18.711], [3.675, 8.877, 21.968], [1.544, 10.095, 16.75], [8.918, 7.473, 22.455], [2.738, 1.884, 16.157], [10.154, 8.88, 15.305], [9.43, 0.629, 16.445], [5.866, 6.733, 16.347], [3.334, 8.48, 15.798], [7.676, 9.751, 15.143], [9.067, 7.077, 9.786], [7.197, 5.267, 17.978], [7.173, 7.748, 18.456], [2.038, 1.932, 14.457], [5.595, 6.5, 13.266], [6.255, 9.151, 13.063], [9.368, 3.2, 15.244], [8.726, 6.642, 16.45], [4.206, 3.977, 16.054], [1.581, 5.089, 12.33], [0.003, 7.117, 15.794]]}, "structure_after_r2SCAN": {"cell_angstrom": [10.5, 10.5, 29.0], "elements": "O O O O O Si O Si O O O O Si O Si O Si O Si O O O O Si O Si Si Si O Si O O O Si O Si Si O Si Si O O Si O O Si O Si O O O O O O O Si Si O O O O Si O O O O O O Si O O Si O Hf O O O O Hf Hf O O Hf O O Hf O O Hf O Hf O O O O O Hf O Hf O O O O O O O Hf O O O Hf Hf Hf O O Hf O Hf Hf O O O Hf Hf Hf O O O O O O Hf Hf Hf O O Hf O O O O O O Hf O O O O Ba Ba Ba O O Ga Ba O Ba O Ba O Ga", "tags": "00010111010101100110000000010110111000000010110111001100010111111011110112222121121122112121222212112222122121122112121222111122211211121111121211111111111111111", "positions_angstrom": [[1.98, 3.914, 7.782], [7.871, 2.614, 7.9], [5.545, 5.747, 6.404], [4.522, 7.34, 9.6], [4.013, 0.08, 5.824], [0.533, 10.764, 15.373], [3.264, 4.809, 10.127], [1.942, 5.411, 13.827], [9.98, 6.447, 5.022], [7.575, 3.477, 12.09], [4.756, 4.007, 8.172], [4.289, 0.205, 11.744], [0.583, 4.335, 8.512], [6.204, 9.189, 10.369], [3.382, 7.914, 10.677], [0.914, 9.46, 8.762], [7.845, 2.907, 6.285], [1.55, 4.021, 14.583], [2.168, 10.421, 9.364], [8.814, 4.104, 5.764], [8.344, 1.584, 5.45], [6.611, 7.559, 8.081], [1.002, 4.284, 5.368], [5.262, 9.753, 6.44], [1.362, 9.98, 6.248], [8.335, 0.04, 5.972], [10.143, 5.045, 5.863], [7.927, 1.853, 11.938], [5.351, 8.254, 5.816], [7.692, 6.254, 15.899], [8.57, 1.37, 13.279], [2.798, 0.661, 8.076], [3.493, 5.752, 14.049], [5.823, 10.138, 11.75], [0.911, 1.212, 14.105], [9.176, 7.733, 5.661], [5.084, 4.227, 6.602], [10.095, 8.07, 6.957], [2.203, 3.553, 6.194], [0.196, 9.522, 7.313], [6.27, 3.27, 6.034], [4.989, 9.603, 8.027], [3.437, 1.528, 11.345], [9.394, 0.018, 7.227], [8.737, 1.834, 10.459], [4.538, 3.901, 9.766], [2.123, 1.965, 5.889], [1.989, 5.466, 10.792], [6.625, 1.015, 11.496], [5.787, 4.567, 10.546], [6.756, 10.362, 6.311], [8.835, 9.25, 5.043], [1.979, 7.065, 10.508], [3.841, 7.976, 12.156], [10.26, 2.956, 8.684], [2.582, 0.539, 6.476], [6.294, 7.138, 6.534], [3.107, 9.293, 9.913], [7.734, 7.048, 5.853], [7.524, 5.12, 14.802], [8.316, 4.357, 9.713], [7.342, 4.656, 11.005], [7.719, 6.132, 11.459], [0.711, 6.457, 14.008], [2.049, 1.012, 10.547], [10.331, 5.324, 7.465], [4.266, 2.385, 10.211], [0.652, 5.094, 9.904], [8.754, 2.855, 9.233], [3.157, 2.432, 12.611], [3.7, 4.014, 5.786], [5.565, 8.46, 9.063], [2.621, 10.759, 19.378], [2.373, 7.965, 21.912], [5.871, 1.282, 23.44], [0.623, 1.595, 21.613], [5.87, 4.089, 23.378], [4.116, 5.764, 17.653], [9.374, 2.715, 21.907], [5.946, 1.672, 18.297], [5.908, 10.753, 19.716], [2.371, 1.282, 23.435], [4.045, 4.39, 19.303], [9.316, 10.741, 19.516], [5.874, 9.342, 23.386], [5.874, 7.966, 21.916], [4.232, 8.278, 17.737], [9.316, 2.976, 19.761], [4.124, 10.631, 23.011], [2.402, 8.266, 19.7], [0.624, 10.633, 23.009], [4.345, 2.989, 17.86], [4.122, 1.596, 21.62], [9.373, 6.53, 23.437], [5.868, 6.528, 23.439], [7.627, 9.374, 21.434], [2.658, 1.561, 17.695], [0.622, 6.848, 21.618], [9.347, 1.722, 18.047], [5.868, 8.185, 19.76], [2.371, 6.529, 23.433], [4.122, 6.849, 21.617], [2.369, 4.089, 23.372], [7.622, 6.85, 21.624], [5.944, 2.981, 19.837], [4.116, 4.119, 21.422], [0.62, 5.378, 23.002], [7.516, 0.464, 17.682], [0.622, 9.369, 21.431], [10.489, 3.377, 17.479], [0.57, 4.343, 19.142], [4.119, 5.379, 23.004], [5.871, 2.715, 21.91], [7.502, 3.0, 17.728], [0.616, 5.96, 17.77], [7.624, 10.632, 23.016], [4.429, 10.917, 17.59], [2.371, 2.714, 21.904], [7.652, 9.62, 19.358], [2.376, 9.34, 23.381], [9.371, 4.091, 23.376], [0.618, 4.12, 21.419], [2.382, 7.019, 18.035], [5.852, 7.027, 18.069], [0.706, 9.825, 19.351], [0.416, 8.517, 17.851], [7.621, 4.123, 21.424], [7.623, 1.6, 21.626], [9.374, 9.341, 23.389], [2.36, 5.507, 19.483], [9.293, 5.518, 19.483], [7.621, 5.38, 23.008], [7.635, 4.326, 19.291], [4.212, 9.592, 19.311], [9.33, 8.243, 19.845], [9.377, 1.283, 23.437], [9.433, 7.091, 18.201], [2.322, 3.006, 19.442], [5.922, 5.49, 19.402], [2.162, 7.537, 16.078], [0.721, 1.064, 18.29], [4.131, 9.373, 21.43], [1.856, 10.606, 16.292], [9.374, 7.968, 21.917], [3.351, 2.142, 15.681], [10.51, 9.305, 14.836], [9.722, 0.969, 16.078], [6.337, 7.206, 15.829], [3.785, 9.273, 15.299], [7.919, 9.789, 15.239], [9.432, 7.203, 10.094], [7.632, 5.725, 17.47], [7.634, 8.247, 17.887], [2.305, 2.361, 14.235], [5.751, 6.758, 13.134], [6.223, 9.369, 13.089], [9.532, 3.399, 14.812], [9.128, 7.103, 15.922], [4.81, 4.227, 15.631], [1.679, 4.987, 12.237], [0.476, 7.608, 15.4]]}, "run_times": ["melt and quench of 2 cells with the learned potential PET-MAD, 64 runs (161 atoms): 2,061 to 5,702 s each on 4 vCPUs (AMD EPYC, Intel Xeon).", "r²SCAN relaxation, 128 runs (161 atoms): 118 to 1,322 s each on 16 vCPUs (AMD EPYC, Intel Xeon).", "HSE06 single point, 4 runs (161 atoms): 533 to 965 s each on 16 vCPUs (AMD EPYC, Intel Xeon)."]}